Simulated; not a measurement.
{"formula": "Sc2Mn3Ni", "space_group": "C2/m", "property": "plasma frequency and Fermi velocity", "method": {"name": "r²SCAN", "program": "The DFT code and BoltzTraP2 26.3.1", "known_error": "In our tests on 28 metals, its plasma frequencies missed the measured ones by 13% in the median and were mostly too high, most of all in the magnets Fe and FeSn, at 1.7 and 2.6 times the measured."}, "notes": ["BoltzTraP2 interpolated the bands from 763 irreducible k-points. The sums over the Fermi surface are at 300 K, without spin–orbit coupling. The plasma frequency is Drude's, unscreened. All electrons are taken to have one mean free path λ, which isn't calculated. Correlations that make electrons heavier are left out.", "These are the figures of the magnetic order that is given, and can change much with that order.", "The remaining notes are on the crystal's structure and ground state.", "A non-collinear magnetic order, of which none was calculated, may be lower.", "r²SCAN can give a metal moments that are too large, or that the real one lacks, and can choose the wrong order.", "r²SCAN's large moments on Mn made several metals' volumes over 5% too large in our tests."], "caution": "The crystal's structure or ground state is in some doubt; see the notes after the results.", "structure": {"cell": {"a": 8.989, "b": 5.065, "c": 5.122, "beta": 124.77}, "sites": [["Sc", "4i", 0.375, 0, 0.6223], ["Mn", "2a", 0, 0, 0], ["Mn", "4e", 0.25, 0.25, 0], ["Ni", "2c", 0, 0, 0.5]], "relaxed_in": "r²SCAN", "starting_structure": "a calculated one from the Alexandria database"}, "values": {"plasma_frequency_eV": 1.86, "rms_fermi_velocity_1e5_m_per_s": 1.48, "resistivity_times_mean_free_path_1e-16_ohm_m2": 23.3, "lowest_plasma_frequency_eV": 1.7, "highest_plasma_frequency_eV": 1.99, "resistivity_times_mean_free_path_along_best_axis_1e-16_ohm_m2": 21.0, "resistivity_times_mean_free_path_along_worst_axis_1e-16_ohm_m2": 27.3}, "ground_state": {"method": "r²SCAN", "program": "dft", "energy_above_hull_meV_per_atom": 20, "magnetic_order": "antiferromagnetic"}, "notes_on_the_results": {"notes": ["The plasma frequency is 1.99 eV along b, 1.87 at 6° from a and 1.70 at 6° from the normal to the ab plane, with a root mean square of 1.86. On their own k-mesh, these sums have 0.96 states per eV and atom at the Fermi level.", "The resistivity times λ is 21.0 × 10⁻¹⁶ Ω m² along b, 22.5 at 3° from [10−1] and 27.3 at 23° from the normal to the ab plane, with a harmonic mean of 23.3.", "The remaining notes are on the crystal's structure and ground state.", "In its magnetic order, a distortion shifts atoms by up to 0.08 Å, which is averaged out in the structure that is given."]}, "run_times": {"this_property": ["r²SCAN single point with band energies, 6 runs (12 atoms, 480 k-points, spin-polarised): from 47 s (bands at 116 k-points) to 82 s (bands at 320 k-points) on 16 vCPUs (AMD EPYC), summing to 7.0 min.", "BoltzTraP2, band interpolation and Boltzmann transport, 3 runs (12 atoms, 16 bands): from 6 s (116 irreducible k-points) to 11 s (763 irreducible k-points) on 4 vCPUs (AMD EPYC), summing to 24 s.", "Together these used 1.9 vCPU-hours."]}}